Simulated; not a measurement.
{"formula": "TaAl3", "space_group": "I4/mmm", "property": "core-level shift in X-ray photoemission", "of": {"line": "Al 2p", "reference": "aluminium, in space group 225"}, "method": {"name": "r²SCAN without spin–orbit coupling, with a core electron lifted to the Fermi level on one atom in a supercell of 36 atoms, and the valence electrons relaxed (ΔSCF). Our own script subtracts the reference crystal's result", "program": "VASP 6.6.1", "known_error": "In our tests on 43 lines of metals it missed the measured shifts by 0.3 eV on average, and Pd's and Pt's in intermetallics were about 0.6 too high."}, "notes": ["The sites of Al are numbered as the structure lists them, and a value without a site is the mean over its atoms.", "A positive shift is a higher binding energy than the reference's. The initial-state part is from the level's depth in the ground state, and the screening part is positive where the hole is screened less well than in the reference. Satellites, vibrations and surfaces are left out.", "The level's depth is from the crystal's own cell, and the screening part from two runs of the supercell with the same settings, with the hole and without. There the hole's atom is a species of its own, and the others may have softer PAW files.", "The reference was calculated at its measured structure."], "values": {"binding_energy_from_the_fermi_level_eV": 72.51, "binding_energy_shift_eV": -0.19, "initial_state_part_eV": -0.57, "screening_part_eV": 0.38, "binding_energy_from_the_fermi_level_by_site_eV": {"Al1": 72.59, "Al2": 72.46}, "binding_energy_shift_by_site_eV": {"Al1": -0.11, "Al2": -0.24}, "initial_state_part_by_site_eV": {"Al1": -0.5, "Al2": -0.61}, "screening_part_by_site_eV": {"Al1": 0.38, "Al2": 0.37}, "counted_from": "the Fermi level", "reference_counted_from": "the Fermi level"}, "structure": {"cell": {"a": 3.836, "c": 8.505}, "sites": [["Ta", "2a", 0, 0, 0], ["Al", "2b", 0, 0, 0.5], ["Al", "4d", 0, 0.5, 0.25]], "relaxed_in": "r²SCAN", "starting_structure": "a measured one from the Crystallography Open Database"}, "ground_state": {"method": "r²SCAN", "program": "our DFT code", "energy_above_hull_meV_per_atom": 0, "magnetic_order": "none"}, "run_times": {"this_property": ["VASP, r²SCAN ground state with its core levels, 2 runs: 12 s (1 atom, 23×23×23 k-mesh) and 31 s (4 atoms, 3,456 k-points) on 16 vCPUs (AMD EPYC).", "VASP, r²SCAN ΔSCF core-level binding energy from a ground state and a core-hole run, 3 runs: from 77 s (27 atoms, 4×4×4 k-mesh) to 2.6 min (36 atoms, 45 k-points) on 16 vCPUs, summing to 5.5 min.", "Together these used 1.7 vCPU-hours.", "Its runs, timed or not, include those on its reference."]}}